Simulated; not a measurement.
{"what": "The least recoil energy that knocks Cl off a surface, as in sputtering and in the ion step of plasma atomic layer etching", "surface": "Si(100)-(2×1), with one H on each dimer atom, then modified (H replaced by Cl: 6 in the cell, or 5.1 per nm²)", "kick": "It's given to the Cl atom, along the outward normal.", "series": "Other records change the material, its ending, the modifier, its coverage, the kicked atoms or the angle.", "method": "Born–Oppenheimer molecular dynamics in plane-wave PAW DFT, with r²SCAN in VASP, a cutoff of 400 eV and no dipole correction. It has a shifted 2×2 mesh, Gaussian smearing of 0.08 eV, whose free energy it follows, and the PAW files Cl, H and Si.", "search": "The kicked atoms are given one common velocity, and the rest start still, at 0 K. Velocity Verlet moves them on VASP's forces, with no thermostat and a time step that keeps each move under about 0.1 Å. As bonds stretch, the electrons are solved again from spin-polarised starts, and a lower state is taken. A trial near the threshold then goes back to about where that state became the lower. The energy that it still gains is added to the outward motion of the kicked atoms and their ligands. A trial ends once the leading atom has turned back, or has come clear, with whatever it carries, by 2.5 Å more than the covalent radii's sum and at least 4 Å, or by 0.8 Å less once it's over the whole slab and pulled by under 0.2 eV/Å. One that does neither in 1.6 ps or 700 steps, or that nears the slab's next image, counts as not leaving. One that is clear counts as leaving if it has energy to spare. That is its kinetic energy along the normal, less the binding that remains and the numerical drift of the total energy, of which a hot molecule, or one with atoms that weren't kicked, is charged only its rise's share. The binding comes from the slab and the fragment calculated apart, each neutral and as it stands. Kicks are tried until one that takes it off and one that doesn't lie within 6%. That assumes that a stronger kick never does less, which can fail where the atom runs into others or can take them with it. Where that seemed likely, a weaker kick was tried too.", "limits": "This is one site and one direction, and counts only the first flight. What leaves is taken to be neutral, and the electrons stay in their lowest state that was found. Their total spin is free to change, which a real flight may be too quick for, and would then cost more. There are no vibrations, which would spread the threshold, and no spin–orbit coupling, which would lower it for a heavy open-shell atom. It isn't the ion energy at which sputtering begins, since an ion passes on only part of its energy, and that has to be turned outwards.", "check_against_measurements": "Three thresholds in r²SCAN were checked against electron-beam damage. A threshold's largest part is the energy to free an atom, which was checked by 24 elements' cohesive energies, without zero-point or spin–orbit terms. In r²SCAN those are a mean of 0.36 eV (6%) off, and the differences between elements 0.51 eV (25%), of which 94% have the right sign. The three thresholds meet the marks that were set beforehand, but those differences miss theirs, of 20%, so a comparison between elemental solids is rough. Its bonds to other elements weren't checked.", "slab": "Cl₆H₁₈Si₅₆, over 118 Å². The slab was cut from the bulk crystal, with 7 atomic layers and an H-capped back. The lowest 2 layers and their H are held. Of the surface before its modification: This is the flat monohydride, whereas a wafer that was last cleaned in HF is rougher and richer in H. The modified layer is the lowest, in r²SCAN+rVV10 in our DFT code, of those that learned potentials proposed after 6,192 trial structures. A plasma leaves a layer that is less ordered, and often thicker. Its lattice is r²SCAN+rVV10's, from our DFT code. Its free atoms were relaxed in r²SCAN in VASP, to a largest force of 0.03 eV/Å.", "threshold_in_r²SCAN": {"eV": 5.01, "between_eV": [4.806, 5.07], "found": "where the spare energy vanishes, by interpolation", "the_Cl_leaves_just_above_it_as": "Cl", "ratio_to_the_frozen_removal_energy": 1.22}, "the_kicked_atoms": {"about": "In r²SCAN, before the kick. Bonds are judged by distance, up to 1.25 times the covalent radii's sum, but none is counted between a compound's cations, and only one for an H on a non-metal. Bader's charges scatter by about 0.1 e between like atoms, and divide a bond between the host's own atoms unreliably.", "kicked_mass_Da": 35.5, "depth_of_the_Cl_under_the_highest_atom_Å": 0.0, "bonds_to_the_rest_Å": {"Cl–Si": [2.06]}, "Bader_charges_e": {"the_kicked_Cl": -0.74, "mean_of_the_atoms_that_hold_it": {"Si": 0.66}}, "the_slab's_gap_on_these_k_points_eV": 1.59}, "frozen_removal_energy": {"about": "The energy to take the kicked atoms far away with every atom frozen, theirs and the slab's, as single points on the r²SCAN structure. The slab and the free atoms are each neutral, and each the lowest that a few starting spins led to. The other methods start from r²SCAN's electronic states, and only rVV10 has long-range dispersion. Nothing relaxes, so it's more than a desorption energy.", "eV": {"r²SCAN": 4.09, "r²SCAN+rVV10": 4.21, "PBEsol": 4.36, "RPBE": 3.82, "HSE06": 4.09}, "the_methods": "agree that it costs energy", "spread_eV": 0.53, "spread_%_of_r²SCAN's": 13.0, "moments_in_r²SCAN_μB": {"free Cl": 1, "the slab that is left": 1.0}}, "trials_in_r²SCAN": [{"kick_eV": 4.806, "outcome": "Cl comes clear, but would fall back", "after_fs": 146, "steps_calculated": 70, "highest_rise_Å": 2.95, "kinetic_energy_along_the_normal_eV": 0.09, "binding_that_remains_eV": 0.4, "spare_eV": -0.35, "gained_by_changes_of_spin_state_eV": 0.02, "drift_of_the_total_energy_%_of_the_kick": 0.8}, {"kick_eV": 5.07, "outcome": "Cl leaves", "after_fs": 111, "steps_calculated": 52, "highest_rise_Å": 3.0, "kinetic_energy_along_the_normal_eV": 0.43, "binding_that_remains_eV": 0.28, "spare_eV": 0.11, "gained_by_changes_of_spin_state_eV": 0.03, "drift_of_the_total_energy_%_of_the_kick": 0.8}, {"kick_eV": 6.029, "outcome": "Cl leaves", "after_fs": 73, "steps_calculated": 36, "highest_rise_Å": 2.86, "kinetic_energy_along_the_normal_eV": 1.62, "binding_that_remains_eV": 0.25, "spare_eV": 1.33, "gained_by_changes_of_spin_state_eV": 0.01, "drift_of_the_total_energy_%_of_the_kick": 0.6}], "the_slowest_flight_that_left": {"about": "In r²SCAN, after the kick of 5.07 eV. The rise, the kinetic energy and the pull are along the normal, for the centre of mass of the kicked atoms with any ligands that hung on them, less any that have broken away. Their moment is that within the PAW spheres, which hold only part of it.", "columns": ["fs", "rise_Å", "kinetic_energy_eV", "the_cell's_potential_energy_eV", "pull_back_eV_per_Å", "moment_μB"], "rows": [[10.16, 0.51, 4.1, 0.94, 2.68, 0.0], [22.5, 1.04, 2.73, 2.13, 2.37, 0.0], [37.9, 1.56, 1.62, 3.16, 1.87, 0.0], [55.5, 2.02, 0.93, 3.87, 1.11, 0.37], [81.9, 2.53, 0.56, 4.2, 0.4, 0.49]], "hardest_pull_eV_per_Å": 2.69, "at_a_rise_of_Å": 0.6, "as_Cl_comes_clear": {"angle_from_the_normal_deg": 21, "kinetic_energy_of_its_sideways_motion_eV": 0.06, "kinetic_energy_of_the_slab_eV": 0.36, "largest_move_of_an_atom_of_the_slab_Å": 0.27}}, "least_energy_of_a_particle_that_could_give_the_kick": {"about": "By the kinematics of one elastic head-on collision, from the r²SCAN threshold. They hold only for one direct hit from behind the atom, as by an electron that has crossed a thin foil, and aren't thresholds for a plasma's ions.", "an_ion_eV": {"He": 13.7, "Ne": 5.41, "Ar": 5.02, "Kr": 5.99, "Xe": 7.48}, "an_electron_keV": 75.3}, "tests_of_the_method": {"The frozen removal energy in r²SCAN on a Γ-centred 3×3 mesh": {"eV": 4.09, "difference_eV": 0.0, "difference_%": 0.0}}, "structure": {"about": "In Å, with atoms counted from 0.", "cell": [[10.872, 0.0, 0.0], [0.0, 10.872, 0.0], [0.0, 0.0, 24.9]], "symbols": ["Si", "Si", "Si", "Si", "Si", "Si", "Si", "Si", "Si", "Si", "Si", "Si", "Si", "Si", "Si", "Si", "H", "H", "H", "H", "H", "H", "H", "H", "H", "H", "H", "H", "H", "H", "H", "H", "Si", "Si", "Si", "Si", "Si", "Si", "Si", "Si", "Si", "Si", "Si", "Si", "Si", "Si", "Si", "Si", "Si", "Si", "Si", "Si", "Si", "Si", "Si", "Si", "Si", "Si", "Si", "Si", "Si", "Si", "Si", "Si", "Si", "Si", "Si", "Si", "Si", "Si", "Si", "Si", "Cl", "Cl", "H", "Cl", "Cl", "H", "Cl", "Cl"], "positions": [[5.436, 5.436, 2.928], [8.154, 8.154, 2.928], [5.436, 0.0, 2.928], [8.154, 2.718, 2.928], [0.0, 5.436, 2.928], [2.718, 8.154, 2.928], [0.0, 0.0, 2.928], [2.718, 2.718, 2.928], [9.513, 6.795, 4.287], [1.359, 9.513, 4.287], [9.513, 1.359, 4.287], [1.359, 4.077, 4.287], [4.077, 6.795, 4.287], [6.795, 9.513, 4.287], [4.077, 1.359, 4.287], [6.795, 4.077, 4.287], [4.63, 4.63, 2.006], [6.242, 6.242, 2.006], [7.348, 7.348, 2.006], [8.959, 8.959, 2.006], [4.632, 10.068, 2.0], [6.239, 0.804, 2.0], [7.35, 1.914, 2.0], [8.957, 3.522, 2.0], [0.804, 6.239, 2.0], [10.068, 4.632, 2.0], [3.522, 8.957, 2.0], [1.914, 7.35, 2.0], [0.806, 0.806, 2.006], [10.066, 10.066, 2.006], [1.912, 1.912, 2.006], [3.524, 3.524, 2.006], [8.176, 5.413, 5.642], [0.024, 8.132, 5.644], [8.132, 0.024, 5.644], [10.851, 2.739, 5.644], [2.694, 5.458, 5.644], [5.413, 8.176, 5.642], [2.739, 10.851, 5.644], [5.458, 2.694, 5.644], [1.359, 6.794, 7.083], [4.076, 9.513, 7.077], [1.359, 1.359, 6.927], [4.075, 4.075, 6.919], [6.795, 6.795, 6.917], [9.514, 9.514, 6.919], [6.795, 1.359, 7.083], [9.513, 4.076, 7.077], [-0.007, 5.437, 8.477], [2.725, 8.152, 8.477], [-0.001, -0.002, 8.246], [2.72, 2.719, 8.246], [5.434, 5.434, 8.232], [8.156, 8.155, 8.232], [5.438, -0.007, 8.477], [8.152, 2.724, 8.477], [4.162, 6.73, 9.72], [6.859, 9.427, 9.721], [4.014, 1.423, 9.726], [6.731, 4.161, 9.72], [9.428, 6.858, 9.72], [1.294, 9.575, 9.726], [9.575, 1.294, 9.727], [1.423, 4.013, 9.726], [3.229, 4.938, 10.925], [5.944, 7.645, 10.964], [2.217, 0.5, 10.938], [4.94, 3.228, 10.926], [7.647, 5.941, 10.965], [10.361, 8.649, 10.926], [8.651, 10.359, 10.925], [0.503, 2.214, 10.936], [8.126, 10.818, 12.868], [2.77, 5.464, 12.867], [8.038, 5.55, 12.347], [2.734, 10.854, 12.867], [10.822, 8.122, 12.868], [5.553, 8.035, 12.346], [-0.012, 2.73, 12.867], [5.466, 2.768, 12.868]], "held_atoms": [0, 1, 2, 3, 4, 5, 6, 7, 8, 9, 10, 11, 12, 13, 14, 15, 16, 17, 18, 19, 20, 21, 22, 23, 24, 25, 26, 27, 28, 29, 30, 31], "kicked_atoms": [72], "direction_of_the_kick": [0, 0, 1], "moves_of_over_0.2_Å_by_the_end_of_the_trial_at_5.07_eV": {"Si 50": [-0.12, 0.02, 0.17], "Si 53": [-0.04, 0.13, 0.19], "Si 57": [-0.01, 0.08, 0.26], "Si 62": [-0.07, 0.0, 0.2], "Si 69": [0.02, -0.01, 0.27], "Si 70": [0.03, 0.0, 0.22], "Cl 72": [0.37, -0.36, 3.0], "Cl 76": [0.15, -0.16, 0.15]}}, "run_times": ["r²SCAN relaxation in VASP (80 atoms): 178 s on 32 vCPUs (Intel Xeon).", "single point in VASP (r²SCAN), 7 runs (79 to 80 atoms): 109 to 437 s each on 32 vCPUs (AMD EPYC).", "single points of a free atom or molecule in VASP, in several spin states (r²SCAN) (1 atoms): 31 s on 16 vCPUs (AMD EPYC).", "a leg of a r²SCAN trajectory in VASP, 3 runs (80 atoms): 2,596 to 4,282 s each on 32 vCPUs (AMD EPYC, Intel Xeon).", "single points in VASP (r²SCAN, r²SCAN+rVV10, PBEsol, RPBE), 2 runs (79 to 80 atoms): 126 to 741 s each on 32 vCPUs (AMD EPYC, Intel Xeon).", "single points of a free atom or molecule in VASP, in several spin states (r²SCAN, r²SCAN+rVV10, PBEsol, RPBE) (1 atoms): 41 s on 16 vCPUs (AMD EPYC).", "r²SCAN single point in VASP, with Bader's charges by critic2 (80 atoms): 87 s on 32 vCPUs (Intel Xeon).", "single points in VASP (r²SCAN, HSE06), 2 runs (79 to 80 atoms): 969 to 1,042 s each on 32 vCPUs (Intel Xeon).", "single points of a free atom or molecule in VASP, in several spin states (r²SCAN, HSE06) (1 atoms): 42 s on 16 vCPUs (Intel Xeon)."]}